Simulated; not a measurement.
{"formula": "C7H8N2O2", "space_group": "Cc", "property": "orbital make-up of the electronic states", "method": {"name": "r²SCAN+rVV10, with Löwdin's projections of the states", "program": "our DFT code", "known_error": "In our tests on 61 crystals, our DFT code and VASP agreed within 0.05 eV on a centre and 1 point on a share nine times in ten, but another choice of orbitals often changes a share by 10 to 60% of itself, and typically moves a centre by 0.1 eV, or by 0.3 for an early metal's d and 0.7 for a metal's p."}, "notes": ["Our DFT code projects the states on free atoms' orbitals, made orthogonal by Löwdin's method, and our own script averages over energy, so counts and shares are approximate.", "A shell's centre is the mean energy of the middle 80% of its filled states, over all its element's atoms, and its marks are the means around their 10% and 90% points. Its count includes its share of the bonds, so a formally empty shell has one too.", "What a shell has below the lowest energy that is counted, as in the 2s bands of N, O and F, is left out, so its count can be short.", "Energies are from the valence-band top, and states are counted down to −12 eV. A shell may have gaps between its marks, so its centre is a mean and needn't be a level. Weight in a distant band can pull a mark far out, and the centre too.", "The shares of the highest filled and the lowest empty state are means over any states that are degenerate with them. Those within 0.3 eV can differ, since a flatter band nearby can outweigh that state.", "The rest of the states lies in shells that aren't named, such as most elements' outer s, or in no orbital, as between the atoms.", "The remaining notes are on the crystal's structure and ground state.", "In a crystal of molecules, the gap in r²SCAN+rVV10 was typically 35 to 45% narrower than by G₀W₀ in our tests."], "values": {"filled_shells": {"C 2p": {"electrons_per_atom": 2.7, "centre_eV": -4.98, "lower_mark_eV": -9.1, "upper_mark_eV": -1.3}, "H 1s": {"electrons_per_atom": 0.6, "centre_eV": -5.87, "lower_mark_eV": -9.4, "upper_mark_eV": -3.5}, "O 2p": {"electrons_per_atom": 4.4, "centre_eV": -3.77, "lower_mark_eV": -8.6, "upper_mark_eV": -1.6}, "N 2p": {"electrons_per_atom": 2.9, "centre_eV": -6.55, "lower_mark_eV": -9.0, "upper_mark_eV": -1.2}}, "shares_within_0.3_eV_of_the_valence_band_top_percent": {"C 2p": 52, "N 2p": 32, "O 2p": 12, "H 1s": 2, "the rest": 1}, "shares_within_0.3_eV_of_the_conduction_band_bottom_percent": {"O 2p": 36, "N 2p": 33, "C 2p": 27, "H 1s": 1, "the rest": 3}, "shares_of_the_highest_filled_state_percent": {"C 2p": 52, "N 2p": 32, "O 2p": 12, "H 1s": 2, "the rest": 1}, "shares_of_the_lowest_empty_state_percent": {"O 2p": 35, "N 2p": 31, "C 2p": 29, "H 1s": 1, "the rest": 4}}, "structure": {"cell": {"a": 10.573, "b": 11.379, "c": 7.262, "beta": 130.73}, "sites": [["C", "4a", 0, 0.0065, 0], ["C", "4a", 0.026, 0.1146, 0.5061], ["C", "4a", 0.1253, 0.0868, 0.0703], ["C", "4a", 0.1745, 0.1542, 0.5778], ["C", "4a", 0.2755, 0.0487, 0.1432], ["C", "4a", 0.3014, 0.0744, 0.6457], ["C", "4a", 0.4098, 0.1328, 0.2162], ["H", "4a", 0.0399, 0.4385, 0.263], ["H", "4a", 0.1034, 0.18, 0.0667], ["H", "4a", 0.1968, 0.2477, 0.5837], ["H", "4a", 0.3683, 0.2231, 0.1964], ["H", "4a", 0.4466, 0.1206, 0.1075], ["H", "4a", 0.4292, 0.325, 0.9563], ["H", "4a", 0.4538, 0.2009, 0.6868], ["H", "4a", 0.5232, 0.1192, 0.4058], ["O", "4a", 0.2354, 0.4742, 0.8573], ["O", "4a", 0.3232, 0.3456, 0.4247], ["N", "4a", 0.3464, 0.453, 0.4245], ["N", "4a", 0.4464, 0.1154, 0.7165]], "relaxed_in": "r²SCAN+rVV10", "starting_structure": "a measured one from the Crystallography Open Database"}, "ground_state": {"method": "r²SCAN+rVV10", "program": "our DFT code", "energy_above_hull_meV_per_atom": 315, "magnetic_order": "none"}, "notes_on_the_results": {"notes": ["The remaining notes are on the crystal's structure and ground state.", "Its volume ends 9% smaller than in the measured structure from which it began. The calculation leaves out thermal and zero-point expansion."]}, "run_times": {"this_property": ["Our DFT code, r²SCAN+rVV10 single point with density of states (38 atoms, 80 k-points, 810-point k-mesh for the density of states): 66 s on 16 vCPUs (AMD EPYC)."]}}